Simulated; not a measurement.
{"material": "amorphous Sc₂Si₂O₇ on monolayer MoS₂", "family": "amorphous insulators on monolayer channels", "design": {"channel": "MoS2", "host": "Si", "guest": "Sc", "share": 0.5, "nitrogen": 0}, "what": "one periodic stack of amorphous Sc₂Si₂O₇ and monolayer MoS₂, with two interfaces", "formula": "Mo12Sc22H8O81S24Si22", "method": "A stack is periodic, with one perfect trigonal prismatic sheet of 12 formula units between the two faces of a film of the insulator. The film was melted and quenched alone by the learned potential PET-MAD, with every mass set to 25 u, and four hydrogens on each face, which extra anions balance (two H₂O in an oxide). Restraints kept it within 21 Å, the anions apart, and each hydrogen on an anion near its face. That potential, with D3's dispersion, laid the sheet on the film and set the stack's height. Then r²SCAN+rVV10 relaxed its atoms for up to about eight steps at Γ, and r²SCAN at one other k-point lined up the sheet and the film's middle by the potentials at their atoms. The insulator's edges are medians over 6 cells of the glass alone, which PET-MAD quenched and r²SCAN relaxed. They are from PBE0 with 1/ε∞ of exact exchange, in one snapshot of PET-MAD's zero-point and 300 K vibrations. The sheet is cut from the 2H crystal, as r²SCAN+rVV10 relaxes that. Its edges are the free sheet's in HSE06, each moved as spin–orbit coupling moves r²SCAN's. The code is our DFT code, but for the crystal, the spin–orbit shifts and the glass's ε∞, which are VASP's.", "check_against_measurements": {"summary": "This method failed its check, against 20 barriers for holes by photoemission on MoS₂ and WS₂ of one or more layers. A change of insulator was 1.31 eV off (root mean square), where 0.5 was allowed and predicting no change gives 1.28. The values were 1.0 eV off, and the worst, one each of TiO₂ and ZnO, 2.5 eV. Three changes of channel on silica were 0.95 eV off, against 0.57. Six conduction edges by internal photoemission were from 0.4 eV too low to 1.4 eV too high. These figures are from before hydrogen was tethered to the anions in the melt. The channel's gap, which the barrier for electrons subtracts, is unchecked, as are the density, the permittivity and the bonds.", "properties": {}}, "caveats": ["The barriers rest on the dipoles of the film's faces, which the potential and the assumed amount of hydrogen set, and the standard errors leave that out. The potential feels no long-range field, and nothing keeps a film unpolarised. So a stack's barriers are for the film's middle, between faces whose own can differ by 2 eV. An insulator that is grown on a sheet may meet it quite differently, and its screening of the sheet's gap isn't included.", "A stack has a gap if r²SCAN gives it over 0.3 eV at its one k-point. The others are averaged in, and the mean is unsound if they are the majority.", "By our own rule, a cell is partly crystallised if its cations' strongest Bragg peak is over half a perfect crystal's. Glassy ones have 0.15 to 0.4 of it, and some lie between.", "The hybrid's gaps of these glasses can miss those of real films by about 2 eV either way. Silica's is 9.9 eV against a measured 8.9 (Afanas'ev and Stesmans, 2000).", "The quick quench leaves defects in some films, such as molecules of water, or silicon with under four anions."], "against_photoemission": "This very pair wasn't compared. In the check's SiO₂ on monolayer MoS₂, the insulator's conduction edge over the channel's valence edge is 1.41 eV above one group's measured value. In the check's SiO₂ on multilayer MoS₂, the insulator's conduction edge over the channel's valence edge is 0.97 eV above one group's measured value. This design may miss by another amount.", "this_stack": {"electron_barrier_ev": 2.444, "hole_barrier_ev": 2.926, "r2scan_gap_at_one_k_point_ev": 2.119}, "mean_of_all_stacks": {"electron_barrier_ev": 2.617, "hole_barrier_ev": 2.756, "percent_with_a_gap": 100.0}, "partly_crystallised": false, "strongest_bragg_peak_of_the_cations": 0.195, "closest_pair_across_without_hydrogen": {"atoms": "S–O", "angstrom": 2.89}, "hydrogens_on_no_anion": 0, "quench_ps": 13.8, "structure_from_learned_potential": {"lattice_angstrom": [[11.0, 0.0, 0.0], [-5.5, 9.526, 0.0], [0.0, 0.0, 27.083]], "sites_fractional": [["Mo", 0.173, 0.6543, 0.0454], ["S", 0.8408, 0.3228, 0.9877], ["S", 0.8413, 0.323, 0.1025], ["Mo", 0.3405, 0.9881, 0.0454], ["S", 0.0076, 0.655, 0.9876], ["S", 0.0069, 0.6558, 0.1025], ["Mo", 0.1741, 0.155, 0.045], ["S", 0.8406, 0.8206, 0.987], ["S", 0.8406, 0.8218, 0.1017], ["Mo", 0.3399, 0.4874, 0.0451], ["S", 0.0087, 0.1563, 0.9873], ["S", 0.007, 0.155, 0.102], ["Mo", 0.5048, 0.8187, 0.0446], ["S", 0.1739, 0.4887, 0.9878], ["S", 0.1734, 0.4879, 0.1026], ["Mo", 0.5075, 0.3224, 0.0457], ["S", 0.1749, 0.9886, 0.9876], ["S", 0.1731, 0.9883, 0.1024], ["Mo", 0.6734, 0.6543, 0.0447], ["S", 0.3413, 0.3214, 0.9879], ["S", 0.3397, 0.3215, 0.1027], ["Mo", 0.8425, 0.9883, 0.0441], ["S", 0.506, 0.6531, 0.9874], ["S", 0.5068, 0.6542, 0.1022], ["Mo", 0.6741, 0.157, 0.0451], ["S", 0.3387, 0.8201, 0.9881], ["S", 0.3403, 0.821, 0.1026], ["Mo", 0.8407, 0.4891, 0.0451], ["S", 0.5076, 0.1569, 0.9885], ["S", 0.5076, 0.1554, 0.103], ["Mo", 0.0073, 0.8215, 0.0447], ["S", 0.6734, 0.4875, 0.9878], ["S", 0.6746, 0.4898, 0.1026], ["Mo", 0.0072, 0.3219, 0.045], ["S", 0.6732, 0.989, 0.9878], ["S", 0.6743, 0.9867, 0.1001], ["O", 0.7006, 0.0827, 0.2048], ["O", 0.7706, 0.4709, 0.4146], ["O", 0.9786, 0.1109, 0.7643], ["Sc", 0.3165, 0.4885, 0.766], ["O", 0.5435, 0.2809, 0.5655], ["Sc", 0.7921, 0.4512, 0.7841], ["O", 0.7831, 0.2485, 0.7812], ["O", 0.3758, 0.2103, 0.4098], ["O", 0.0921, 0.1483, 0.4507], ["Sc", 0.7181, 0.4905, 0.5799], ["O", 0.2409, 0.9478, 0.3764], ["O", 0.2847, 0.0699, 0.8265], ["O", 0.0441, 0.6665, 0.3826], ["O", 0.8101, 0.3992, 0.6171], ["O", 0.3114, 0.7246, 0.669], ["O", 0.0136, 0.1417, 0.6092], ["Si", 0.3942, 0.0915, 0.3796], ["O", 0.2981, 0.7646, 0.4205], ["Si", 0.7504, 0.4277, 0.4706], ["Si", 0.3218, 0.0539, 0.6752], ["Sc", 0.5278, 0.5536, 0.4808], ["Si", 0.5673, 0.8334, 0.6078], ["Sc", 0.7141, 0.0169, 0.5094], ["O", 0.096, 0.437, 0.5444], ["Si", 0.1351, 0.8293, 0.611], ["O", 0.0911, 0.4697, 0.6378], ["O", 0.5784, 0.7159, 0.6407], ["Si", 0.8815, 0.9394, 0.7683], ["O", 0.7099, 0.9027, 0.5745], ["O", 0.893, 0.4637, 0.7135], ["Si", 0.9682, 0.3655, 0.5059], ["Si", 0.0824, 0.3072, 0.3282], ["O", 0.9938, 0.2604, 0.2777], ["O", 0.1209, 0.7238, 0.7525], ["O", 0.42, 0.0015, 0.7064], ["Sc", 0.8114, 0.5804, 0.355], ["O", 0.5742, 0.0603, 0.5477], ["O", 0.646, 0.256, 0.4779], ["O", 0.9754, 0.1946, 0.3701], ["O", 0.4792, 0.5926, 0.3212], ["O", 0.3162, 0.3073, 0.7639], ["Si", 0.0468, 0.0421, 0.5757], ["O", 0.5601, 0.9417, 0.6452], ["O", 0.4019, 0.9979, 0.8997], ["Sc", 0.9411, 0.2658, 0.7421], ["O", 0.7418, 0.5628, 0.8433], ["O", 0.2242, 0.7257, 0.3235], ["O", 0.5627, 0.4695, 0.6263], ["O", 0.8092, 0.0738, 0.4409], ["O", 0.4545, 0.9671, 0.8084], ["O", 0.7435, 0.7234, 0.3551], ["Sc", 0.0111, 0.8079, 0.721], ["O", 0.3779, 0.0707, 0.5036], ["Sc", 0.2314, 0.5862, 0.5902], ["O", 0.1786, 0.7571, 0.5664], ["O", 0.8458, 0.231, 0.6735], ["O", 0.8939, 0.4611, 0.5006], ["Si", 0.7808, 0.8115, 0.5449], ["Sc", 0.7912, 0.1829, 0.2731], ["O", 0.1846, 0.0025, 0.7113], ["O", 0.2733, 0.6391, 0.8044], ["O", 0.7176, 0.2294, 0.3395], ["O", 0.4494, 0.5241, 0.7026], ["O", 0.927, 0.9581, 0.5322], ["O", 0.0479, 0.9105, 0.6026], ["O", 0.5255, 0.5292, 0.4052], ["Sc", 0.6831, 0.06, 0.3807], ["O", 0.445, 0.174, 0.3255], ["Si", 0.2116, 0.789, 0.3776], ["Si", 0.4451, 0.867, 0.6904], ["O", 0.3899, 0.6181, 0.4685], ["O", 0.6257, 0.4233, 0.3233], ["Sc", 0.1834, 0.1065, 0.7771], ["O", 0.9257, 0.5423, 0.3034], ["Sc", 0.2713, 0.1858, 0.4796], ["Sc", 0.5174, 0.3704, 0.7252], ["Si", 0.539, 0.1758, 0.5235], ["Sc", 0.9569, 0.2856, 0.6068], ["O", 0.5279, 0.8342, 0.8847], ["Si", 0.478, 0.5474, 0.6438], ["Si", 0.5845, 0.6694, 0.3695], ["O", 0.5217, 0.8342, 0.7343], ["O", 0.7307, 0.8707, 0.7942], ["Si", 0.3311, 0.9608, 0.8449], ["Si", 0.436, 0.76, 0.4401], ["O", 0.5125, 0.8943, 0.477], ["Sc", 0.1115, 0.5862, 0.6972], ["O", 0.234, 0.3181, 0.3313], ["Si", 0.9795, 0.1852, 0.43], ["O", 0.3442, 0.4785, 0.6072], ["O", 0.1023, 0.4607, 0.3433], ["O", 0.6531, 0.2507, 0.2539], ["O", 0.699, 0.5548, 0.74], ["O", 0.1264, 0.4348, 0.7375], ["O", 0.5492, 0.7879, 0.3936], ["Si", 0.14, 0.6689, 0.808], ["Sc", 0.3761, 0.3018, 0.5871], ["O", 0.862, 0.2161, 0.5342], ["O", 0.4313, 0.7645, 0.5718], ["Sc", 0.4981, 0.7962, 0.8135], ["Si", 0.615, 0.2742, 0.3084], ["Sc", 0.5816, 0.1396, 0.7649], ["Si", 0.7862, 0.3437, 0.6738], ["O", 0.3915, 0.3682, 0.5113], ["O", 0.6861, 0.5048, 0.5035], ["O", 0.6302, 0.2725, 0.6962], ["O", 0.572, 0.3015, 0.7854], ["O", 0.7883, 0.6961, 0.577], ["O", 0.1949, 0.8015, 0.8458], ["O", 0.7135, 0.9971, 0.3131], ["O", 0.0081, 0.3357, 0.4519], ["Si", 0.0664, 0.5822, 0.3319], ["Sc", 0.638, 0.7029, 0.7378], ["O", 0.2027, 0.1386, 0.5528], ["Sc", 0.3774, 0.8924, 0.5324], ["O", 0.9998, 0.9014, 0.7883], ["O", 0.0555, 0.7272, 0.6572], ["O", 0.8459, 0.8529, 0.7149], ["O", 0.2924, 0.9623, 0.6247], ["O", 0.5038, 0.0442, 0.3955], ["O", 0.6815, 0.762, 0.4971], ["O", 0.9827, 0.5428, 0.819], ["O", 0.3761, 0.2149, 0.6617], ["Sc", 0.4203, 0.3633, 0.3534], ["O", 0.5056, 0.6191, 0.7952], ["H", 0.6386, 0.1203, 0.1987], ["H", 0.3974, 0.6028, 0.3178], ["H", 0.7446, 0.9297, 0.3097], ["H", 0.7099, 0.0416, 0.1741], ["H", 0.666, 0.5794, 0.8338], ["H", 0.8211, 0.6521, 0.8525], ["H", 0.4594, 0.9528, 0.9027], ["H", 0.6016, 0.8319, 0.9027]]}, "structure_after_r2scan": {"lattice_angstrom": [[11.0, 0.0, 0.0], [-5.5, 9.526, 0.0], [0.0, 0.0, 27.083]], "sites_fractional": [["Mo", 0.2073, 0.6398, 0.0448], ["S", 0.8742, 0.3069, 0.9869], ["S", 0.8752, 0.3074, 0.1024], ["Mo", 0.3744, 0.9733, 0.0449], ["S", 0.041, 0.64, 0.9869], ["S", 0.0409, 0.6399, 0.1024], ["Mo", 0.2079, 0.1399, 0.0448], ["S", 0.8749, 0.8062, 0.9866], ["S", 0.8745, 0.8065, 0.1021], ["Mo", 0.3742, 0.473, 0.0445], ["S", 0.042, 0.1403, 0.9867], ["S", 0.0411, 0.1398, 0.1022], ["Mo", 0.5395, 0.8052, 0.0444], ["S", 0.2075, 0.4734, 0.9869], ["S", 0.2076, 0.4728, 0.1022], ["Mo", 0.5414, 0.3072, 0.0451], ["S", 0.208, 0.9733, 0.9872], ["S", 0.2076, 0.9732, 0.1025], ["Mo", 0.7076, 0.6401, 0.0445], ["S", 0.3748, 0.3062, 0.987], ["S", 0.3742, 0.3069, 0.1024], ["Mo", 0.8759, 0.9731, 0.0442], ["S", 0.5405, 0.6394, 0.9866], ["S", 0.5405, 0.6394, 0.1021], ["Mo", 0.7083, 0.1409, 0.0449], ["S", 0.3729, 0.8062, 0.9873], ["S", 0.3741, 0.8061, 0.1025], ["Mo", 0.8744, 0.4735, 0.0447], ["S", 0.5421, 0.1411, 0.9878], ["S", 0.5414, 0.1403, 0.1027], ["Mo", 0.0413, 0.8066, 0.0447], ["S", 0.7075, 0.4731, 0.987], ["S", 0.7081, 0.4743, 0.1025], ["Mo", 0.041, 0.3065, 0.0445], ["S", 0.7079, 0.9735, 0.9872], ["S", 0.7082, 0.9715, 0.1009], ["O", 0.6967, 0.0858, 0.2025], ["O", 0.7637, 0.4724, 0.4147], ["O", 0.9677, 0.114, 0.7652], ["Sc", 0.3052, 0.4894, 0.7661], ["O", 0.5341, 0.2859, 0.5659], ["Sc", 0.7803, 0.4541, 0.7841], ["O", 0.7703, 0.2512, 0.781], ["O", 0.3711, 0.2173, 0.4101], ["O", 0.0835, 0.1516, 0.4498], ["Sc", 0.7085, 0.4943, 0.5802], ["O", 0.2376, 0.9556, 0.3766], ["O", 0.2757, 0.0726, 0.8249], ["O", 0.0388, 0.6737, 0.3836], ["O", 0.7996, 0.4024, 0.6176], ["O", 0.3018, 0.728, 0.6693], ["O", 0.0035, 0.1445, 0.6095], ["Si", 0.3911, 0.0993, 0.3801], ["O", 0.2939, 0.7715, 0.4197], ["Si", 0.7423, 0.4316, 0.4712], ["Si", 0.3113, 0.0562, 0.6752], ["Sc", 0.5183, 0.557, 0.4817], ["Si", 0.5582, 0.8389, 0.608], ["Sc", 0.7042, 0.0232, 0.5098], ["O", 0.088, 0.4414, 0.5449], ["Si", 0.1253, 0.8321, 0.611], ["O", 0.0813, 0.4742, 0.638], ["O", 0.5688, 0.7201, 0.6401], ["Si", 0.871, 0.9422, 0.769], ["O", 0.7002, 0.9082, 0.5743], ["O", 0.8831, 0.4655, 0.7138], ["Si", 0.9602, 0.3705, 0.5067], ["Si", 0.072, 0.3129, 0.3291], ["O", 0.9843, 0.2678, 0.2784], ["O", 0.1087, 0.7274, 0.7524], ["O", 0.4085, 0.0036, 0.7069], ["Sc", 0.8031, 0.5849, 0.3556], ["O", 0.5634, 0.0639, 0.5486], ["O", 0.6381, 0.2599, 0.4789], ["O", 0.9623, 0.2001, 0.3706], ["O", 0.4723, 0.5952, 0.3222], ["O", 0.3057, 0.3091, 0.7624], ["Si", 0.037, 0.0455, 0.5759], ["O", 0.5506, 0.9459, 0.646], ["O", 0.3888, 0.0001, 0.8996], ["Sc", 0.9302, 0.2693, 0.7428], ["O", 0.7249, 0.5629, 0.8429], ["O", 0.2153, 0.7318, 0.3232], ["O", 0.5524, 0.4729, 0.6266], ["O", 0.8005, 0.0788, 0.4416], ["O", 0.4427, 0.9678, 0.8083], ["O", 0.7362, 0.7279, 0.3561], ["Sc", 0.9981, 0.8101, 0.7205], ["O", 0.3693, 0.0759, 0.5037], ["Sc", 0.2224, 0.5909, 0.591], ["O", 0.1691, 0.7605, 0.5662], ["O", 0.8358, 0.2337, 0.6737], ["O", 0.8858, 0.4661, 0.5012], ["Si", 0.7706, 0.8161, 0.545], ["Sc", 0.7822, 0.1897, 0.2708], ["O", 0.1731, 0.005, 0.7106], ["O", 0.2622, 0.6435, 0.8035], ["O", 0.7131, 0.2389, 0.338], ["O", 0.4402, 0.5291, 0.7027], ["O", 0.9174, 0.9622, 0.5321], ["O", 0.0383, 0.9135, 0.6023], ["O", 0.5184, 0.5324, 0.4058], ["Sc", 0.6829, 0.0725, 0.3797], ["O", 0.4397, 0.18, 0.3256], ["Si", 0.2061, 0.796, 0.3775], ["Si", 0.4354, 0.8699, 0.6911], ["O", 0.3813, 0.6228, 0.4687], ["O", 0.6182, 0.4298, 0.3235], ["Sc", 0.1711, 0.1093, 0.7767], ["O", 0.9182, 0.5477, 0.3044], ["Sc", 0.2624, 0.1897, 0.48], ["Sc", 0.5064, 0.3733, 0.7248], ["Si", 0.5297, 0.1802, 0.5242], ["Sc", 0.947, 0.2894, 0.6074], ["O", 0.5196, 0.8391, 0.8845], ["Si", 0.4689, 0.5521, 0.6439], ["Si", 0.5771, 0.6731, 0.3705], ["O", 0.5126, 0.8369, 0.7347], ["O", 0.7208, 0.8713, 0.7953], ["Si", 0.3194, 0.9625, 0.8446], ["Si", 0.4299, 0.7655, 0.4405], ["O", 0.5043, 0.8987, 0.4778], ["Sc", 0.1014, 0.589, 0.6981], ["O", 0.2226, 0.3209, 0.333], ["Si", 0.9705, 0.1897, 0.4306], ["O", 0.3345, 0.4824, 0.6076], ["O", 0.0956, 0.4674, 0.345], ["O", 0.6451, 0.2589, 0.2528], ["O", 0.6904, 0.5578, 0.739], ["O", 0.1163, 0.4367, 0.7371], ["O", 0.5424, 0.7914, 0.3943], ["Si", 0.1283, 0.6722, 0.8078], ["Sc", 0.3658, 0.3057, 0.5878], ["O", 0.8529, 0.2211, 0.5346], ["O", 0.4223, 0.77, 0.572], ["Sc", 0.4855, 0.7971, 0.8139], ["Si", 0.6084, 0.2818, 0.3075], ["Sc", 0.5686, 0.1427, 0.7656], ["Si", 0.7755, 0.3458, 0.6742], ["O", 0.3826, 0.3716, 0.5119], ["O", 0.677, 0.5088, 0.5033], ["O", 0.6199, 0.2754, 0.6966], ["O", 0.5599, 0.3054, 0.7853], ["O", 0.7767, 0.7002, 0.5775], ["O", 0.1828, 0.8038, 0.846], ["O", 0.7055, 0.0052, 0.3118], ["O", 0.0005, 0.3404, 0.4526], ["Si", 0.059, 0.5882, 0.333], ["Sc", 0.6288, 0.7062, 0.7385], ["O", 0.1927, 0.1425, 0.5528], ["Sc", 0.3667, 0.8959, 0.5328], ["O", 0.9899, 0.9039, 0.7878], ["O", 0.0456, 0.7298, 0.657], ["O", 0.835, 0.8578, 0.7152], ["O", 0.2828, 0.965, 0.6245], ["O", 0.5026, 0.0543, 0.3959], ["O", 0.6713, 0.7655, 0.4973], ["O", 0.9719, 0.5441, 0.8185], ["O", 0.3668, 0.2177, 0.6617], ["Sc", 0.4115, 0.3682, 0.3536], ["O", 0.494, 0.6204, 0.7951], ["H", 0.6318, 0.1157, 0.1914], ["H", 0.3927, 0.6079, 0.3165], ["H", 0.7385, 0.9392, 0.3084], ["H", 0.711, 0.0356, 0.1754], ["H", 0.6464, 0.5763, 0.834], ["H", 0.8007, 0.6527, 0.8537], ["H", 0.4479, 0.9569, 0.9023], ["H", 0.6006, 0.853, 0.9027]]}, "definitions": "The barrier for holes is the channel's valence edge less the insulator's, and that for electrons is the insulator's conduction edge less the channel's. By our own rule, the glass's valence edge passes over one filled level for every 20 anions, which in oxides usually puts it 0.2 to 0.7 eV under the highest, and with nitrogen can put it further. Its conduction edge passes over up to as many empty levels that are spread over fewer than ten atoms.", "run_times": ["r²SCAN and HSE06 on the channel in our DFT code, 2 runs (3 to 12 atoms): 8 to 30 s each on 16 vCPUs (AMD EPYC, Intel Xeon).", "melt, quench and vibrations of the glass with PET-MAD, 6 runs (110 atoms): 1,724 to 2,504 s each on 4 vCPUs (AMD EPYC).", "r²SCAN relaxation of the glass in our DFT code, 6 runs (110 atoms): 144 to 370 s each on 16 vCPUs (AMD EPYC, Intel Xeon).", "levels of the glass in our DFT code, once with HSE06 and twice with dielectric-dependent PBE0, 6 runs (110 atoms): 204 to 1,012 s each on 16 vCPUs (AMD EPYC).", "melt and quench of the film with PET-MAD, 16 runs (133 atoms): 1,835 to 2,863 s each on 4 vCPUs (AMD EPYC).", "relaxation of the sheet on the film with PET-MAD and D3, 16 runs (169 atoms): 465 to 629 s each on 4 vCPUs (AMD EPYC).", "r²SCAN+rVV10 relaxation of the stack in our DFT code, 16 runs (169 atoms): 57 to 307 s each on 16 vCPUs (AMD EPYC, Intel Xeon)."]}